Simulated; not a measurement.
{"formula": "MgZnS2", "space_group": "P-4m2", "property": "point defect", "of": {"defect": "Mg on Zn's site"}, "method": {"name": "HSE06 supercell at one k-point, with the atoms held where r²SCAN left them after a search in PBEsol, and corrected for its size", "program": "VASP 6.6.1, with our DFT code for the band gap and the permittivities, and pydefect 0.10.1 for the correction", "known_error": "This sort of defect wasn't checked systematically, but donors' levels deeper than 0.1 eV were 0.3 eV from measured ones on average, and anion vacancies' 0.5 eV."}, "notes": ["Charges from +2 to −2 were calculated, in a supercell of 48 atoms whose images lie 10.3 Å apart. There, at one mean-value k-point, away from Γ, VASP relaxed 16 defect structures with PBEsol, and then, with r²SCAN, the best at each charge that the defect held. A relaxation stops, often at its first step in the second functional, once it is predicted to gain under 4 meV more in the first or 8 meV in the second, and that gain is counted. One that runs out of steps may have up to 50 meV left. The size correction (after Kumagai and Oba) uses a static permittivity of 7.2 to 7.5 by axis.", "VASP then ran HSE06 on one of the defect's structures and on the perfect cell, with the atoms held. Those are the states that were stable in r²SCAN or might become so, and the hybrid hasn't tested any other charge. The valence-band top is the perfect cell's highest level, moved by r²SCAN's step from its k-point to the true top, and the gap of 3.8 eV is HSE06's by our DFT code.", "An electron that might trap itself beside it wasn't sought. Only the nearest neighbours are listed, so longer bonds may be left out.", "The remaining notes are on the crystal's structure and ground state.", "The gap in r²SCAN is typically 20 to 30% too narrow, by our tests."], "caution": "Some of these results are doubtful; see the notes after them.", "values": {"host_band_gap_eV": 3.81, "stable_charges": [0], "transition_levels": []}, "structure": {"cell": {"a": 3.901, "c": 5.545}, "sites": [["Mg", "1a", 0, 0, 0], ["Zn", "1c", 0.5, 0.5, 0.5], ["S", "2g", 0, 0.5, 0.2626]], "relaxed_in": "r²SCAN", "starting_structure": "a calculated one from the Materials Project"}, "ground_state": {"method": "r²SCAN", "program": "our DFT code", "energy_above_hull_meV_per_atom": 31, "magnetic_order": "none"}, "notes_on_the_results": {"notes": ["The defect is neutral at every Fermi level, with no level found in the gap. No positive state was found to be stable in the gap. No negative state was found to be stable in the gap.", "Counting from the valence-band top, the study from r²SCAN's energies, in the same gap, has no level in the gap.", "At a charge of 0, it has 4 S at 2.43 Å, where Zn had 4 S at 2.35 Å.", "HSE06 often makes so wide a gap too narrow, by a few tenths of an eV or, in the widest, by over 2 eV, so levels may lie further from one edge or both than is given, and one just inside the true gap may be missed."]}, "run_times": {"this_property": ["Our DFT code, r²SCAN single point (4 atoms, 96 k-points): 4 s on 4 vCPUs (AMD EPYC).", "Our DFT code, HSE06 single point (4 atoms, 64 k-points): 4 s on 16 vCPUs (AMD EPYC).", "Our DFT code, r²SCAN single point with band energies (4 atoms, 216 k-points, bands at 4 k-points): 5 s on 4 vCPUs (Intel Xeon 6975P-C).", "Our DFT code, r²SCAN DFPT Γ-point phonons, permittivity and Born charges with their ground state (4 atoms, 96 k-points, further k-points of its own for the field's response): 24 s on 4 vCPUs (Intel Xeon 6975P-C).", "pydefect, finite-size charge corrections, 17 runs: 2 to 3 s each on 4 vCPUs, summing to 42 s.", "Its runs, timed or not, include those on the perfect crystal, and the semilocal search for the defect's structures."]}}